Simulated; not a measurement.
{"formula": "YNi4Si", "space_group": "Cmmm", "property": "plasma frequency and Fermi velocity", "method": {"name": "r²SCAN", "program": "The DFT code and BoltzTraP2 26.3.1", "known_error": "In our tests on 28 metals, its plasma frequencies missed the measured ones by 13% in the median and were mostly too high, most of all in the magnets Fe and FeSn, at 1.7 and 2.6 times the measured."}, "notes": ["BoltzTraP2 interpolated the bands from 1041 irreducible k-points. The sums over the Fermi surface are at 300 K, without spin–orbit coupling. The plasma frequency is Drude's, unscreened. All electrons are taken to have one mean free path λ, which isn't calculated. Correlations that make electrons heavier are left out."], "values": {"plasma_frequency_eV": 4.42, "rms_fermi_velocity_1e5_m_per_s": 4.16, "resistivity_times_mean_free_path_1e-16_ohm_m2": 11.3, "lowest_plasma_frequency_eV": 3.85, "highest_plasma_frequency_eV": 5.05, "resistivity_times_mean_free_path_along_best_axis_1e-16_ohm_m2": 9.63, "resistivity_times_mean_free_path_along_worst_axis_1e-16_ohm_m2": 15.1}, "structure": {"cell": {"a": 5.028, "b": 8.115, "c": 3.912}, "sites": [["Y", "2a", 0, 0, 0], ["Ni", "4f", 0.25, 0.25, 0.5], ["Ni", "4i", 0, 0.3416, 0], ["Si", "2c", 0.5, 0, 0.5]], "relaxed_in": "r²SCAN", "starting_structure": "a calculated one from the Materials Project"}, "ground_state": {"method": "r²SCAN", "program": "dft", "energy_above_hull_meV_per_atom": 0, "magnetic_order": "none"}, "notes_on_the_results": {"notes": ["The plasma frequency is 5.05 eV along b, 4.27 along c and 3.85 along a, with a root mean square of 4.42.", "The resistivity times λ is 9.63 × 10⁻¹⁶ Ω m² along b, 10.6 along c and 15.1 along a, with a harmonic mean of 11.3."]}, "run_times": {"this_property": ["r²SCAN single point with band energies, 3 runs (6 atoms, 576 k-points): from 13 s (bands at 161 k-points) to 18 s (bands at 320 k-points) on 4 vCPUs (AMD EPYC), summing to 45 s.", "r²SCAN single point with band energies, 2 runs (6 atoms, 576 k-points): 6 s (bands at 406 k-points) and 12 s (bands at 1,041 k-points) on 16 vCPUs (AMD EPYC).", "BoltzTraP2, band interpolation and Boltzmann transport, 3 runs (6 atoms, 6 bands): from 9 s (161 irreducible k-points) to 15 s (1,041 irreducible k-points) on 4 vCPUs (Intel Xeon), summing to 36 s.", "Together these used 10 vCPU-minutes."]}}